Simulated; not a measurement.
{"material": "amorphous Si₆₉Y₃₁ oxynitride with 50% N", "nominal_atomic_percent": {"N": 29.81, "O": 29.81, "Si": 27.87, "Y": 12.52}, "how_its_cells_were_made": "The learned potential PET-MAD-S 1.6 cooled 6 melts of about 104 atoms (starting temperature 3900 to 4300 K) at 86 to 94 K/ps, with its pressure corrected to DFT's, to 45% of their starting temperature, and then to 300 K in a few ps. VASP, in r²SCAN+rVV10 without spin, then relaxed each glass's atoms and volume at 0 K. Springs kept the hot anions from pairing. So fast a quench leaves more disorder than a real glass has, and the composition may really crystallise or unmix.", "cell": "Number 2 of 6. One cell's values scatter about the glass's.", "atoms_in_the_cell": {"N": 31, "O": 31, "Si": 29, "Y": 13}, "structure": {"method": "A learned potential's quench, last relaxed in r²SCAN+rVV10 by our DFT code.", "cubic_cell_side_angstrom": 10.865, "positions_angstrom": {"N": [[9.26, 4.01, 4.73], [5.39, 2.47, 5.62], [1.34, 2.13, 1.23], [2.8, 6.74, 0.28], [7.84, 1.7, 4.33], [9.79, 1.85, 6.32], [3.19, 6.01, 6.29], [7.68, 5.68, 10.11], [0.89, 4.86, 4.12], [7.92, 3.74, 7.28], [3.55, 0.91, 7.28], [0.94, 4.54, 10.52], [6.07, 1.67, 8.24], [9.69, 7.31, 0.39], [1.9, 9.7, 0.67], [5.5, 4.38, 8.74], [7.08, 0.06, 10.53], [4.55, 9.27, 10.64], [5.88, 1.0, 3.1], [3.37, 2.42, 3.06], [9.31, 6.42, 3.32], [2.81, 4.86, 8.92], [10.14, 4.14, 1.95], [4.71, 7.68, 1.97], [5.99, 10.78, 5.86], [9.26, 9.84, 6.79], [3.55, 3.85, 0.44], [9.01, 7.43, 8.36], [9.02, 1.18, 8.56], [3.59, 10.42, 3.25], [3.98, 1.11, 0.91]], "O": [[5.16, 6.77, 10.05], [0.85, 5.54, 7.71], [10.3, 1.38, 3.76], [7.77, 6.28, 5.61], [6.6, 6.82, 3.24], [7.77, 8.62, 4.56], [7.43, 2.76, 9.83], [9.71, 10.56, 0.52], [0.8, 6.81, 2.06], [0.17, 7.95, 6.57], [10.05, 2.59, 10.71], [2.76, 8.78, 6.13], [7.72, 9.98, 2.23], [1.72, 2.66, 8.33], [1.88, 2.24, 5.63], [0.76, 10.03, 4.84], [5.96, 9.79, 8.48], [3.11, 6.01, 3.16], [0.76, 0.46, 7.49], [7.27, 8.34, 10.34], [7.03, 3.6, 2.56], [0.06, 9.33, 8.97], [2.81, 0.34, 9.61], [1.48, 7.6, 4.31], [10.29, 8.83, 2.69], [5.01, 7.99, 7.01], [10.3, 3.79, 8.27], [2.4, 7.61, 8.51], [4.54, 7.7, 4.49], [5.09, 5.08, 4.1], [8.13, 1.58, 1.49]], "Si": [[1.98, 1.54, 7.09], [3.9, 7.48, 5.98], [0.25, 3.38, 0.8], [10.14, 4.78, 3.5], [4.24, 0.98, 2.64], [8.23, 10.85, 0.96], [6.12, 5.6, 9.63], [2.46, 6.12, 7.82], [2.62, 5.12, 10.65], [6.25, 1.21, 4.81], [1.52, 6.19, 3.43], [5.14, 1.19, 6.8], [6.71, 3.32, 8.36], [3.29, 10.54, 0.17], [6.21, 9.53, 10.05], [10.05, 7.37, 2.04], [7.93, 7.0, 4.15], [9.95, 0.43, 7.25], [9.42, 2.33, 4.76], [10.06, 8.66, 7.78], [1.23, 8.64, 5.53], [1.05, 4.21, 8.8], [2.98, 2.57, 1.37], [8.48, 7.22, 10.07], [7.21, 2.02, 2.73], [4.84, 6.51, 3.29], [4.27, 7.55, 0.34], [7.42, 1.16, 9.29], [9.22, 2.71, 7.68]], "Y": [[6.9, 4.16, 4.96], [1.59, 1.08, 3.72], [3.89, 2.69, 9.35], [0.4, 0.61, 10.35], [0.96, 7.87, 10.42], [7.05, 8.88, 6.78], [3.66, 9.54, 8.18], [8.34, 3.9, 0.68], [2.52, 8.66, 2.51], [3.19, 4.06, 4.75], [9.4, 10.12, 4.03], [5.84, 9.31, 3.23], [9.54, 5.58, 6.92]]}}, "density": {"method": "The volume that VASP's r²SCAN+rVV10 gave after the learned potential's quench.", "known_error": "It was 4% from the measured density (root mean square) in 45 oxide glasses and dense films.", "g_per_cm3": 3.76}, "thermal_conductivity": {"method": "Calculated by the harmonic theory of Allen and Feldman, in r²SCAN+rVV10 without spin, by our plane-wave PAW DFT code. That relaxed the cell's atoms again at its volume, to 0.003 eV/Å, and found its force constants by perturbation theory, at 500 eV and Γ. They were interpolated to 4×4×4 wavevectors, with the long-ranged forces of the Born charges. A mode's diffusivity sums its couplings to the others by the heat flux, and we gave that sum's delta function a Gaussian's standard deviation of 1.4 meV, which is four spacings of the lower half of the modes. The modes have Bose–Einstein statistics, and the structure is frozen at every temperature. Anharmonicity, the long free paths of sound waves, any electrons' heat and a film's interfaces are left out.", "known_error": "It usually reads low, and it failed its check on films. For about 55 bulk oxide glasses at room temperature, it gave a median 0.8 of the measured value, and 0.65 to 1.1 for eight in ten. About a quarter of those were measured as diffusivities, which we multiplied by our own heat capacities. For 19 oxide and nitride films the median was 0.8 too, but that range was 0.5 to 1.6, and it predicted the changes between one laboratory's films no better than assuming none. In–Zn and In–Ga–Zn oxides read 0.45 to 0.75, and no oxide of Hf or Zr could be checked. Other temperatures are nearly unchecked, and the cold values can be much lower still, as Si₃N₄'s was at 100 K.", "at_300_k_w_per_m_k": 0.884, "along_x_y_and_z_at_300_k_w_per_m_k": [1.0, 0.822, 0.828], "by_temperature_w_per_m_k": {"100 K": 0.403, "150 K": 0.583, "200 K": 0.715, "250 K": 0.811, "300 K": 0.884, "400 K": 0.981, "500 K": 1.04, "600 K": 1.08}}, "dielectric_response": {"method": "Perturbation theory in r²SCAN+rVV10 by our DFT code, on a shifted 2×2×2 mesh, with the ions' part from the harmonic modes at Γ. One soft mode can dominate that part in a cell.", "known_error": "These weren't themselves checked against measurements. In 356 oxide cells both constants were a median 2% above those of a method in VASP, whose static constant erred by about 25% against measured oxides. That one was 1.6 to 1.8 times too high for five of nine films with much La or Zr, and only 0.4 to 0.6 of the four highest measured constants, those of Nb₂O₅, SrTa₂O₆, LaLuO₃ and a bismuth borate.", "electronic_dielectric_constant": 3.81, "static_dielectric_constant": 11.6, "mean_born_charges_e": {"N": -2.43, "O": -2.11, "Si": 3.17, "Y": 3.75}}, "run_times": ["r²SCAN+rVV10 relaxation, perturbation theory with a field and Allen–Feldman sums in our DFT code (104 atoms): 710 s on 16 vCPUs (Intel Xeon)."]}